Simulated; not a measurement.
{"formula": "CaZnF4", "space_group": "I4_1/a", "property": "point defect", "of": {"defect": "Ca vacancy"}, "method": {"name": "r²SCAN supercell at one k-point, searched from several starting structures in PBEsol, corrected for its size, and set against HSE06's band edges", "program": "VASP 6.6.1, with our DFT code for the band edges and the permittivity, and pydefect 0.10.1 for the correction", "known_error": "This sort of defect wasn't checked systematically, but donors' levels deeper than 0.1 eV were 0.4 eV from measured ones on average, and anion vacancies' 0.6 eV; formation energies were 0.5 eV off for Schottky and Frenkel pairs, nearly all in halides, and a like calculation of neutral oxygen vacancies was 0.8 eV off."}, "notes": ["Charges from +2 to −2 were calculated, in a supercell of 60 atoms whose images lie 10.0 Å apart. There, at one mean-value k-point, away from Γ, VASP relaxed 27 defect structures with PBEsol, and then, with r²SCAN, the best at each charge that the defect held. A relaxation stops, often at its first step in the second functional, once it is predicted to gain under 4 meV more in the first or 8 meV in the second, and that gain is counted. One that runs out of steps may have up to 50 meV left. The size correction (after Kumagai and Oba) uses a static permittivity of 10.9 to 13.0 by axis.", "The remaining notes are on the crystal's structure and ground state.", "The gap of a halide in r²SCAN is typically 25 to 35% too narrow, by our tests."], "caution": "Some of these results are doubtful; see the notes after them.", "values": {"host_band_gap_eV": 7.75, "stable_charges": null, "transition_levels": [{"charges": "+1/0", "above_valence_band_eV": null, "below_conduction_band_eV": null}, {"charges": "0/-2", "above_valence_band_eV": 1.14, "below_conduction_band_eV": 6.61}], "formation_energy_with_fermi_level_at_valence_band_top_eV": {"+1": null, "0": 4.39, "-1": 5.69, "-2": 6.67}, "formation_energy_with_fermi_level_in_mid_gap_eV": -1.08, "growth_for_these_energies": {"favours_the_defect": "most", "chemical_potentials_from_elements_at_0_K_eV": {"Ca": -10.55}, "in_equilibrium_with": ["the phases into which the crystal would decompose, in its place", "F₂ gas at 1000 K and 1 bar", "solid CaF₂ from the Materials Project"]}, "opposite_growth": {"chemical_potentials_from_elements_at_0_K_eV": {"Ca": -4.96}, "in_equilibrium_with": ["the phases into which the crystal would decompose, in its place", "elemental Zn", "solid CaF₂ from the Materials Project", "solid ZnF₂ from the Materials Project"], "adds_to_formation_energy_eV": 5.59}, "unpaired_electrons": {"+1": 1, "0": 0, "-2": 0}, "capture_of_a_carrier": {"charge_before": 0, "captures": "electron", "zero_phonon_line_eV": 6.45, "relaxation_energy_eV": 3.1, "mean_phonon_energy_meV": null, "huang_rhys_factor": null, "classical_barrier_to_nonradiative_capture_eV": null, "emission_peak_if_radiative_eV": 3.36, "emission_width_at_300_K_eV": 1.1}}, "structure": {"origin_choice": 2, "cell": {"a": 5.256, "c": 10.988}, "sites": [["Ca", "4a", 0, 0.25, 0.125], ["Zn", "4b", 0, 0.25, 0.625], ["F", "16f", 0.1795, 0.0095, 0.2857]], "relaxed_in": "r²SCAN", "starting_structure": "a measured one from the Crystallography Open Database"}, "ground_state": {"method": "r²SCAN", "program": "our DFT code", "energy_above_hull_meV_per_atom": 13, "magnetic_order": "none"}, "notes_on_the_results": {"notes": ["Aligned by the mean electrostatic potential, HSE06's valence-band top lies 1.22 eV below r²SCAN's, and its conduction-band bottom 0.50 eV above r²SCAN's, whose gap is 6.03 eV with the supercell's settings. Unless it is said below, a deep level stays put while those edges move, so its depth changes by that edge's shift.", "The level (0/−2) takes more than one electron at once (negative U), and there the charge −1 lies 0.16 eV higher. At a charge of +1 the hole has a wide orbital made of the band's own states, so that hole's energy is counted from the valence-band top, and moves with it from r²SCAN to HSE06.", "At a charge of −2, its 8 nearest F (at first 2.32 to 2.37 Å away) move about 0.25 Å outwards. At a charge of 0, one F atom nearby moves 2.1 Å, and then has 1 F at 1.63 Å, while one other F atom moves 1.2 Å towards the site. At a charge of +1, with one unpaired electron, one F atom nearby moves 2.0 Å, and then has 1 F at 1.61 Å, while one other F atom moves 1.2 Å towards the site.", "These energies put the crystal 13 meV per atom above its competing phases of other formulas, which is within the functional's error, so it is taken as level with them, which narrows the chemical potentials' range or fixes them.", "At a charge of 0 the defect can capture an electron from the conduction-band bottom, which frees 6.45 eV. The atoms then rearrange, by 10.9 amu^½ Å in mass-weighted distance, and give 3.10 eV to phonons, so the emission peaks at 3.36 eV. Of that relaxation, 0.77 eV is the correction for the cell's size, mostly for the ions' polarisation beyond it. The motion and its forces are only those within the cell. An atom moves by 1.5 Å or more, so that distance is too long if a like site lies nearer. By the forces that set off that motion, the phonons' mean energy is 56 meV, and so the Huang–Rhys factor is 56. That makes the band 0.98 eV wide at half its height in the cold, and 1.10 eV at 300 K. The two states' parabolas cross 0.91 eV up, which is the classical barrier to capture without light. Any error in HSE06's gap passes into these energies. This capture is at the level (0/−1), 1.30 eV above the valence-band top and 6.45 eV below the conduction-band bottom. That isn't among the levels above, since the state at a charge of −1 seems to miss being stable by 0.16 eV (which isn't settled) where it comes nearest. In that state, with one unpaired electron and 88% of the atoms' spin on two F, its 8 nearest F (at first 2.32 to 2.37 Å away) move by up to 0.5 Å outwards and 0.5 Å inwards. One pair of parabolas doesn't describe so long a move, so the phonons' energy, the Huang–Rhys factor and the barrier can't be trusted. The electron is taken from its band's edge, though by this method it first traps itself in this crystal, by 0.63 eV, which would lower the zero-phonon line by as much. In our tests in GaN, this method's emission peaks were 0.15 to 0.9 eV too low.", "At a charge of 0 at least one starting structure didn't settle, or rearranged the whole cell, and is left out. At a charge of 0 or above, the vacancy's holes can bond the anions around it in many ways. So further starting structures brought those anions together, or moved one towards the empty site. The most promising new structures, if any, were also relaxed in r²SCAN, and count where it finds them clearly lower. A still lower one isn't ruled out.", "This method gives each carrier all of its band edge's move from r²SCAN to HSE06, or none of it, though a carrier may really take a part. Carriers that several atoms near the defect share are given none, which may leave the calculated state too low at a charge of +2, +1, 0 and −1. Carriers in a wide orbital are given all of it, which raises the calculated state by 2.4 eV at a charge of +2 and 1.2 eV at +1, and may be too much. So the energy at a charge of +2 or +1 turns on that, and isn't settled. That leaves the list of stable charges and the level (+1/0) unsettled.", "These numbers aren't settled, and are only for information. The charges that came out stable are +1, 0 and −2. With the Fermi level at the valence-band top, the formation energy came out at 4.51 eV at a charge of +2 and 4.22 eV at +1. Counted from the valence-band top, the runs put the level (+1/0) at 0.16 eV.", "F₂ is taken as no richer than at 1000 K and 1 bar, and all else is at 0 K. With the Fermi level less than 4.42 eV below the conduction-band bottom its energy is below zero, so it would form until it had pushed the Fermi level back.", "By this method, the last hole at a charge of +1 is bound hardly more deeply, if at all, than one that traps itself in the perfect crystal, which gains 1.55 eV with its self-interaction avoided. So it may belong or pass to the host, and that charge may not be stable. Only the nearest neighbours are listed, so longer bonds may be left out. HSE06 often makes so wide a gap too narrow, by a few tenths of an eV or, in the widest, by over 2 eV, so levels may lie further from one edge or both than is given, and one just inside the true gap may be missed. The edges' error also passes into the formation energies of charged states, and of those with a shallow or localised carrier.", "The remaining notes are on the crystal's structure and ground state.", "Learned potentials relaxed some other structures of this formula and put them higher, and DFT didn't calculate them, so one may still be lower."]}, "run_times": {"this_property": ["Our DFT code, r²SCAN single point (12 atoms, 75 k-points): 7 s on 4 vCPUs (AMD EPYC).", "Our DFT code, HSE06 single point (12 atoms, 32 k-points): 13 s on 16 vCPUs (AMD EPYC).", "Our DFT code, r²SCAN single point with band energies (12 atoms, 128 k-points, bands at 4 k-points): 6 s on 4 vCPUs (AMD EPYC).", "Our DFT code, r²SCAN DFPT Γ-point phonons, permittivity and Born charges with their ground state (12 atoms, 75 k-points, further k-points of its own for the field's response): 14 s on 16 vCPUs (AMD EPYC).", "pydefect, finite-size charge corrections, 22 runs: 2 to 3 s each on 4 vCPUs, summing to 50 s.", "Its runs, timed or not, include those on the perfect crystal, and any on an element, but not those behind its hull of competing phases."]}}